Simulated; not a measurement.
{"series": "Scattering at W(110), under a thin layer or a sheet", "what_changes": "the layer", "about": "These values are gathered from the members' own records, and the series may have further members that aren't given here. A pair of members is compared in the methods that have both. The methods disagree on it if two put it in opposite orders, each by more than any stated margin, and it's otherwise too close to tell if one is within that margin. Signs are counted likewise. A percentage is null where the mean size is within the margin. Agreement between methods doesn't show that they're right.", "quantities": [{"quantity": "drift_lost", "methods_and_checks": ["Plane-wave PAW DFT in the DFT code gave the probabilities with which the face reflects each Bloch state at the Fermi level of a half-infinite crystal into each other one. Boltzmann's equation then gave what that costs a current along the face, with the crystal's own band velocities and one mean free path for all states. Nothing is fitted. Structures were relaxed in r²SCAN (with rVV10 under a sheet), in cells about 1 nm wide, but for steps and ordered layers. A learned potential first relaxed any defects and roughness, and annealed or melted any cover that was laid at random, which may have ordered. All methods share those structures. Faces and their endings were chosen by their geometry, and not by their energies. drift_lost is 0 for a face that keeps every electron's velocity along it, and 1 for a diffuse one, and it passes 1 where electrons are turned back. One minus it is the specularity that gives a thick film the same resistivity under Fuchs' boundary condition on this crystal's own Fermi surface. That isn't the one that the free-electron formula would fit, nor the share that keeps its wavevector. The added resistivity times the thickness is for one such face on a film that is much thicker than the mean free path, and doesn't depend on that path. Both are means over the current's directions in the face, unless one is named. A point defect's cross-section is the rise in drift_lost over the flat bare face's, times the area for each defect. The atoms are frozen. Left out are roughness on scales beyond the cell, any conduction by surface states or by a covering layer itself, collisions while an electron lingers at the face, and a thin film's own quantised bands. This method missed its lab check. The main method differed from 14 measured rises in resistivity of thin single-crystal films, of 6 elemental metals, by a factor of 1.8 on average (all too low), with a guessed roughness or cover and the other face diffuse. In the one magnet it was over fourfold too low. It differed from 12 measured effects of covering or roughening a face by a factor of 2.0 on average, and on differences between one metal's covers did hardly better than predicting none. Nearly all of those measurements are from one laboratory. No compound has a firm check. Earlier calculations of scattering at faces missed too. For adsorbates in eight small cells, a cutoff of 570 eV, a thicker slab and a denser self-consistent mesh each moved drift_lost by at most 1.5%, four times the summed k-points by at most 3% (but one bare face's by 7%), and a deeper and finer relaxation by at most 6%. Cells 1.5 times as wide moved it by at most 3% for four rough faces and by +13% for an oxidised one, and raised four lone adsorbates' cross-sections by 0 to 23%. A smearing of 0.2 eV can itself change a face's reflections. Quantum wave packets, in tight-binding models fitted to DFT, were run on wide unrelaxed films 4 to 10 nm thick, with a lifetime of 15 fs. Their rise over the bulk's resistivity was the following multiple of this model's for the same finite film: 1.07 to 1.4 for rough Cu(111) and Cu(100), 1.4 to 1.6 for rough Rh(111), 1.6 to 2.4 for rough Mo(100), 0.8 to 0.9 for flat Cu(111), 1.2 to 1.3 for flat Rh(111), and 1.6 to 1.9 for flat Mo(100). On flat Cu(100) they gave a rise of 2 to 4%, where this model gives under 0.5%."], "members": [{"member": "flat and bare", "r²SCAN": 0.041, "PBEsol": 0.06, "LAK": 0.028, "PBEsol+SOC": 0.067}, {"member": "a sheet of hexagonal BN", "note": "To fit this cell, the sheet's lattice was turned by 23.5° from the face's shortest vector, and strained by +2.3% and -2.6%. A real sheet may have another angle and a longer moiré, and scatter otherwise.", "r²SCAN": 0.042, "PBEsol": 0.063, "LAK": 0.029, "PBEsol+SOC": 0.068}, {"member": "a thin quenched layer of Al2O3", "r²SCAN": 0.527, "PBEsol": 0.553, "LAK": 0.492, "PBEsol+SOC": 0.57}, {"member": "a thin quenched layer of Co"}, {"member": "a thin quenched layer of SiC", "r²SCAN": 0.657, "PBEsol": 0.694, "LAK": 0.643, "PBEsol+SOC": 0.709}, {"member": "a thin quenched layer of SiO2", "r²SCAN": 0.637, "PBEsol": 0.676, "LAK": 0.619, "PBEsol+SOC": 0.683}, {"member": "a thin quenched layer of SiO2 with about 4 more O atoms on each nm²", "r²SCAN": 0.621, "PBEsol": 0.649, "LAK": 0.618, "PBEsol+SOC": 0.654}, {"member": "a thin quenched layer of SiOCH", "r²SCAN": 0.647, "PBEsol": 0.67, "LAK": 0.657, "PBEsol+SOC": 0.68}, {"member": "a thin quenched layer of Ta", "note": "So thin a metal can crystallise as it cools, and its scattering then hangs on how its count of atoms fits the cell. Here each sample formed planes, of 16+16 atoms. The two samples have the same energy within 5 meV, and are probably one ordered structure, so their mean isn't one over disorder.", "r²SCAN": 0.022, "PBEsol": 0.032, "LAK": 0.015, "PBEsol+SOC": 0.036}, {"member": "a thin quenched layer of TaN", "r²SCAN": 0.654, "PBEsol": 0.686, "LAK": 0.635, "PBEsol+SOC": 0.7}, {"member": "a thin quenched layer of TiN", "note": "So thin a layer of TiN can crystallise as it cools, and its scattering then hangs on how its count of atoms fits the cell. Here one sample formed planes, of 7+14+13+11+5 atoms. Sample 1 of the layer is at least partly crystalline: in its most ordered slice of 16 heavy atoms, the strongest Bragg peak off the normal is 0.95 of the way from that of random places to a lattice's.", "r²SCAN": 0.646, "PBEsol": 0.672, "LAK": 0.637, "PBEsol+SOC": 0.689}, {"member": "a thin quenched layer of WO3", "r²SCAN": 0.654, "PBEsol": 0.676, "LAK": 0.682, "PBEsol+SOC": 0.683}]}]}